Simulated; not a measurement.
{"formula": "GaVO4", "space_group": "C2/m", "property": "point defect", "of": {"defect": "V vacancy"}, "method": {"name": "r²SCAN supercell at one k-point, searched from several starting structures in PBEsol, corrected for its size, and set against HSE06's band edges", "program": "VASP 6.6.1, with our DFT code for the band edges and the permittivity, and pydefect 0.10.1 for the correction"}, "notes": ["Charges from +3 to −5 were calculated, in a supercell of 96 atoms whose images lie 9.8 Å apart. There, at one mean-value k-point, away from Γ, VASP relaxed 64 defect structures with PBEsol, and then, with r²SCAN, the best at each charge that the defect held. A relaxation stops, often at its first step in the second functional, once it is predicted to gain under 4 meV more in the first or 8 meV in the second, and that gain is counted. One that runs out of steps may have up to 50 meV left. The size correction (after Kumagai and Oba) uses a static permittivity of 16 to 75 by axis.", "The remaining notes are on the crystal's structure and ground state.", "In our tests on thirteen oxides of pentavalent V, the gap in r²SCAN was from 13% narrower than the measured one to 30% wider, and more often wider."], "caution": "Some of these results are doubtful; see the notes after them.", "values": {"host_band_gap_eV": 3.71, "stable_charges": null, "transition_levels": [{"charges": "+3/+2", "above_valence_band_eV": 0.51, "below_conduction_band_eV": 3.2}, {"charges": "+2/+1", "above_valence_band_eV": null, "below_conduction_band_eV": null}, {"charges": "+1/0", "above_valence_band_eV": null, "below_conduction_band_eV": null}, {"charges": "0/-1", "above_valence_band_eV": 1.68, "below_conduction_band_eV": 2.03}, {"charges": "-1/-3", "above_valence_band_eV": null, "below_conduction_band_eV": null}, {"charges": "-3/-4", "above_valence_band_eV": null, "below_conduction_band_eV": null}, {"charges": "-4/-5", "above_valence_band_eV": 2.65, "below_conduction_band_eV": 1.06}], "formation_energy_with_fermi_level_at_valence_band_top_eV": {"+3": 2.93, "+2": 3.44, "+1": null, "0": 5.94, "-1": 7.63, "-2": 10.39, "-3": null, "-4": 15.41, "-5": 18.06}, "formation_energy_with_fermi_level_in_mid_gap_eV": 5.77, "growth_for_these_energies": {"favours_the_defect": "most", "chemical_potentials_from_elements_at_0_K_eV": {"V": -5.93}, "in_equilibrium_with": ["the phases into which the crystal would decompose, in its place", "O₂ gas at 1000 K and 1 bar", "solid Ga₂O₃ from the Materials Project", "solid GaV₃O₉ from Alexandria"]}, "opposite_growth": {"chemical_potentials_from_elements_at_0_K_eV": {"V": -5.1}, "in_equilibrium_with": ["the phases into which the crystal would decompose, in its place", "solid Ga₂O₃ from the Materials Project", "solid GaV₃O₉ from Alexandria", "solid V₆O₁₃ from the Materials Project"], "adds_to_formation_energy_eV": 0.83}, "unpaired_electrons": {"+3": 0, "+2": 1, "+1": 0, "0": 1, "-1": 2, "-3": 0, "-4": 1, "-5": 0}}, "structure": {"cell": {"a": 12.028, "b": 3.615, "c": 6.548, "beta": 107.58}, "sites": [["Ga", "4i", 0.1991, 0, 0.3076], ["V", "4i", 0.0996, 0, 0.7348], ["O", "4i", 0.0488, 0, 0.3491], ["O", "4i", 0.1366, 0, 0.9978], ["O", "4i", 0.2557, 0, 0.6515], ["O", "4i", 0.3712, 0, 0.3046]], "relaxed_in": "r²SCAN", "starting_structure": "a calculated one from the Alexandria database"}, "ground_state": {"method": "r²SCAN", "program": "our DFT code", "energy_above_hull_meV_per_atom": 24, "magnetic_order": "none"}, "notes_on_the_results": {"notes": ["Aligned by the mean electrostatic potential, HSE06's valence-band top lies 0.69 eV below r²SCAN's, and its conduction-band bottom 0.50 eV above r²SCAN's, whose gap is 2.53 eV with the supercell's settings. Unless it is said below, a deep level stays put while those edges move, so its depth changes by that edge's shift.", "At a charge of −5, one Ga atom nearby moves 1.1 Å towards the site, and then has 4 O at 1.81 to 1.99 Å, while one other Ga atom moves 1.1 Å towards the site. At a charge of −4, with one unpaired electron and 75% of the atoms' spin on one O, one Ga atom nearby moves 2.1 Å towards the site, and then has 4 O at 1.75 to 1.98 Å. At a charge of −1, with two unpaired electrons and 92% of the atoms' spin on two O, one O atom nearby moves 1.2 Å, and then has 1 O at 1.22 Å. At a charge of 0, with one unpaired electron and 91% of the atoms' spin on three O, one O atom nearby moves 2.0 Å, into the empty site, and then has 2 O at 1.36 Å. At a charge of +2, with one unpaired electron and 85% of the atoms' spin on two O, one O atom nearby moves 1.3 Å, and then has 2 O at 1.36 to 1.65 Å, while 2 other O atoms move 0.8 to 1.1 Å, and 4 atoms have between them formed 2 O–O bonds of 1.25 to 1.36 Å.", "At a charge of +1 it or the atoms near it can rearrange, but the best such structure that was found misses being stable by 0.43 eV where it comes nearest: one O atom nearby moves 1.4 Å towards the site, and then has 2 O at 1.38 to 1.52 Å, while one other O atom moves 1.0 Å towards the site, and 4 atoms have between them formed 3 O–O bonds of 1.38 to 1.52 Å.", "These energies put the crystal 9 meV per atom above its competing phases of other formulas, which is within the functional's error, so it is taken as level with them, which narrows the chemical potentials' range or fixes them.", "At a charge of 0 the defect can capture an electron from the conduction-band bottom, which frees 2.03 eV. Its luminescence isn't settled, since with the atoms held the charge of −1 didn't stay on the defect, so these numbers are only for information. The atoms then move, by 6.8 amu^½ Å in mass-weighted distance, and give 1.69 eV to phonons, so the emission peaks at 0.34 eV. Of that relaxation, 0.15 eV is the correction for the cell's size, mostly for the ions' polarisation beyond it. The motion and its forces are only those within the cell. By the forces that set off that motion, the phonons' mean energy is 17 meV, and so the Huang–Rhys factor is 100. That makes the band 0.40 eV wide at half its height in the cold, and 0.71 eV at 300 K. The two states' parabolas cross 0.02 eV up, which is the classical barrier to capture without light. Any error in HSE06's gap passes into these energies.", "At a charge of −3 or above, the vacancy's holes can bond the anions around it in many ways. So further starting structures brought those anions together, or moved one towards the empty site. The most promising new structures, if any, were also relaxed in r²SCAN, and count where it finds them clearly lower. A still lower one isn't ruled out. At a charge of −5 the correction for the cell's size is 1.4 eV. It takes the charge as a point, and hasn't been tested here at so high a charge, so what rests on that state is less sure than usual.", "The closed shell at a charge of +1 came out unstable beside a stable open one, from whose structure it wasn't started. So a lower form or spin of it may have been missed, and its energy and levels aren't settled. The closed shell at a charge of −3 came out unstable beside a stable open one, from whose structure it wasn't started. So a lower form or spin of it may have been missed, and its energy and levels aren't settled. With the Fermi level at the conduction-band bottom, Ga on V's site and a distant vacancy of Ga together cost 2.0 eV less, so there this vacancy may turn into such a pair.", "These numbers aren't settled, and are only for information. The charges that came out stable are +3, +2, 0, −1, −4 and −5. With the Fermi level at the valence-band top, the formation energy came out at 5.12 eV at a charge of +1 and 13.25 eV at −3. Counted from the valence-band top, the runs put the level (+2/0) at 1.25 eV and the level (−1/−4) at 2.59 eV.", "O₂ is taken as no richer than at 1000 K and 1 bar, and all else is at 0 K. With the Fermi level less than 0.10 eV below the conduction-band bottom its energy is below zero, so it would form until it had pushed the Fermi level back.", "The level (+3/+2) lies inside r²SCAN's own valence band, and would leave the gap if it moved with that edge to HSE06's. By this method, the last hole at a charge of +3 is bound hardly more deeply, if at all, than one that traps itself in the perfect crystal, which gains 0.49 eV with its self-interaction avoided. So it may belong or pass to the host, and that charge may not be stable. Its structure at a charge of +3 and −3 isn't described here, and may differ by bonds that are broken or made. Each charge's spin was chosen at a k-point that splits degenerate levels, and in PBEsol unless another came close there, so a higher one may be the true one. Only the nearest neighbours are listed, so longer bonds may be left out. In such a compound of V, HSE06's gap may be too wide as well as too narrow, and the levels' depths err with it. The edges' error also passes into the formation energies of charged states, and of those with a shallow or localised carrier.", "The remaining notes are on the crystal's structure and ground state.", "The crystal lies 24 meV per atom above another structure of this formula, one built by analogy with a form of InVO₄, in space group Cmcm."], "on_the_method": {"known_error": "This sort of defect wasn't checked systematically, but donors' levels deeper than 0.1 eV were 0.4 eV from measured ones on average, and anion vacancies' 0.6 eV; formation energies were 0.5 eV off for Schottky and Frenkel pairs, nearly all in halides, and a like calculation of neutral oxygen vacancies was 0.8 eV off."}}, "run_times": {"this_property": ["Our DFT code, r²SCAN single point (12 atoms, 80 k-points): 9 s on 4 vCPUs (Intel Xeon).", "Our DFT code, HSE06 single point with band energies (12 atoms, 80 k-points, bands at 7 k-points): 1.8 min on 16 vCPUs (Intel Xeon).", "Our DFT code, r²SCAN single point with band energies (12 atoms, 196 k-points, bands at 4 k-points): 8 s on 4 vCPUs (Intel Xeon).", "Our DFT code, r²SCAN DFPT Γ-point phonons, permittivity and Born charges with their ground state (12 atoms, 108 k-points, further k-points of its own for the field's response): 27 s on 16 vCPUs (AMD EPYC).", "pydefect, finite-size charge corrections, 74 runs: 2 to 4 s each on 4 vCPUs, summing to 2.6 min.", "Its runs, timed or not, include those on the perfect crystal, and any on an element, but not those behind its hull of competing phases."]}}